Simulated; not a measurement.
{"formula": "Ba3Cu2Ga3", "space_group": "C2/m", "property": "Bader charges", "method": {"name": "r²SCAN, with Bader's analysis of the density", "program": "our DFT code", "known_error": "In our tests on over 100 crystals, our DFT code's and VASP's mean charges of an element differed by 0.01 e in the median, and by about 0.3 e at most, in perchlorates, where our DFT code's match a calculation with all the electrons."}, "notes": ["Sites are numbered by element in the order of the structure's list, and are given only where an element's atoms differ by 0.05 e or more.", "A Bader charge is not an oxidation state: in a salt it's usually smaller, and in an alloy it also counts how the atoms share the space.", "Our own script averages the atoms' charges, and gives any maximum of the density on a bond between two like atoms of a non-metal or metalloid to those atoms.", "Electrons between the atoms, as in an electride, count as an atom's unless the density has a maximum there."], "structure": {"cell": {"a": 18.286, "b": 4.275, "c": 5.908, "beta": 98.18}, "sites": [["Ba", "2a", 0, 0, 0], ["Ba", "4i", 0.1503, 0, 0.5477], ["Cu", "4i", 0.2206, 0, 0.062], ["Ga", "2d", 0, 0.5, 0.5], ["Ga", "4i", 0.3431, 0, 0.9375]], "relaxed_in": "r²SCAN", "starting_structure": "a calculated one from the Alexandria database"}, "values": {"mean_charges_e": {"Ba": 1.15, "Cu": -0.53, "Ga": -0.8}, "charges_of_unlike_sites_e": {"Ga1": -1.16, "Ga2": -0.61}, "mean_basin_volumes_Å3": {"Ba": 30.3, "Cu": 20.0, "Ga": 32.5}}, "ground_state": {"method": "r²SCAN", "program": "our DFT code", "energy_above_hull_meV_per_atom": 66, "magnetic_order": "none"}, "run_times": {"this_property": ["Our DFT code, r²SCAN single point with Bader charges (8 atoms, 450 k-points): 15 s on 16 vCPUs (AMD EPYC)."]}}